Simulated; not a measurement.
{"formula": "Sr2La2Cr3MoO12", "space_group": "C2/m", "property": "electric field gradients and quadrupole couplings", "method": {"name": "r²SCAN+U (U = 1 eV on Cr and 2.7 eV on Mo)", "program": "dft", "known_error": "In our tests on 74 crystals, none a known magnet or with a U, 83 quadrupole couplings lay typically 10% from the measured ones, but small ones can be far off, and in four salts with nearly degenerate d orbitals Fe's Mössbauer splittings were mostly 1.6 to 3 times too large."}, "notes": ["The gradients are for atoms at rest. Vzz is the tensor's principal value of largest size. A coupling is the size of eQVzz/h, for the isotope's tabulated quadrupole moment Q (Stone, IAEA, INDC(NDS)-0833, 2021). A site's number counts its element's sites in the structure's order.", "The gradients are those of the magnetic state, whose order, uneven filling of the orbitals or slight distortion can give a site a gradient or an asymmetry that the structure's symmetry forbids. Where it makes a site's atoms differ, the largest is given. An NQR line leaves out the hyperfine field of that order, which would split it.", "The remaining notes are on the crystal's structure and ground state.", "The gap in r²SCAN+U may be too narrow, but a U on Mo or W can also open a gap in a crystal that is really a metal.", "r²SCAN+U can choose the wrong magnetic order, or give one to a crystal that really has none."], "caution": "The crystal's structure or ground state is in some doubt; see the notes after the results.", "structure": {"cell": {"a": 9.51, "b": 5.531, "c": 9.539, "beta": 108.16}, "sites": [["Sr", "4i", 0.1213, 0, 0.3649], ["La", "4i", 0.3765, 0, 0.1199], ["Cr", "2a", 0, 0, 0], ["Cr", "4i", 0.2516, 0, 0.7529], ["Mo", "2d", 0, 0.5, 0.5], ["O", "4i", 0.1584, 0, 0.9074], ["O", "4i", 0.352, 0, 0.5952], ["O", "8j", 0.1059, 0.2566, 0.1371], ["O", "8j", 0.1128, 0.2545, 0.6454]], "relaxed_in": "r²SCAN+U (U = 1 eV on Cr and 2.7 eV on Mo)", "starting_structure": "a calculated one from the Materials Project"}, "values": {"sites": {"Sr": {"Vzz_1e21_V_per_m2": -1.5, "asymmetry": 0.13, "isotope": "87Sr", "quadrupole_coupling_size_MHz": 11.0, "highest_NQR_line_MHz": 1.84}, "La": {"Vzz_1e21_V_per_m2": -7.66, "asymmetry": 0.23, "Vzz_axis": "towards a neighbouring O", "isotope": "139La", "quadrupole_coupling_size_MHz": 38.2, "highest_NQR_line_MHz": 8.13}, "Cr1": {"Vzz_1e21_V_per_m2": 0.3, "asymmetry": 0.14, "isotope": "53Cr", "quadrupole_coupling_size_MHz": 1.07, "highest_NQR_line_MHz": 0.538}, "Cr2": {"Vzz_1e21_V_per_m2": 0.83, "asymmetry": 0.52, "isotope": "53Cr", "quadrupole_coupling_size_MHz": 3.01, "highest_NQR_line_MHz": 1.57}, "Mo": {"Vzz_1e21_V_per_m2": 5.17, "asymmetry": 0.55, "isotope": "95Mo", "quadrupole_coupling_size_MHz": 2.75, "highest_NQR_line_MHz": 0.784}, "O1": {"Vzz_1e21_V_per_m2": 4.83, "asymmetry": 0.3, "isotope": "17O", "quadrupole_coupling_size_MHz": 2.99, "highest_NQR_line_MHz": 0.881}, "O2": {"Vzz_1e21_V_per_m2": 2.13, "asymmetry": 0.53, "isotope": "17O", "quadrupole_coupling_size_MHz": 1.32, "highest_NQR_line_MHz": 0.376}, "O3": {"Vzz_1e21_V_per_m2": 5.14, "asymmetry": 0.2, "isotope": "17O", "quadrupole_coupling_size_MHz": 3.18, "highest_NQR_line_MHz": 0.948}, "O4": {"Vzz_1e21_V_per_m2": 4.85, "asymmetry": 0.55, "isotope": "17O", "quadrupole_coupling_size_MHz": 3.0, "highest_NQR_line_MHz": 0.856}}}, "ground_state": {"method": "r²SCAN+U", "program": "dft", "energy_above_hull_meV_per_atom": 6, "magnetic_order": "ferrimagnetic"}, "notes_on_the_results": {"notes": ["The remaining notes are on the crystal's structure and ground state.", "The electrons with a U may settle in several states, and this is the lowest that a search found in this cell."]}, "run_times": {"this_property": ["r²SCAN+U single point with electric field gradients (20 atoms, 192 k-points, spin-polarised): 37 s on 16 vCPUs (AMD EPYC)."]}}